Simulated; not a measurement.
{"formula": "C11H21N2O5P", "space_group": "P2_1", "property": "Bader charges", "method": {"name": "r²SCAN+rVV10, with Bader's analysis of the density", "program": "our DFT code", "known_error": "In our tests on over 100 crystals, our DFT code's and VASP's mean charges of an element differed by 0.01 e in the median, and by about 0.3 e at most, in perchlorates, where our DFT code's match a calculation with all the electrons."}, "notes": ["Sites are numbered by element in the order of the structure's list, and are given only where an element's atoms differ by 0.05 e or more.", "A Bader charge is not an oxidation state: in a salt it's usually smaller, and in an alloy it also counts how the atoms share the space.", "Our own script averages the atoms' charges, and gives any maximum of the density on a bond between two like atoms of a non-metal or metalloid to those atoms.", "The remaining notes are on the crystal's structure and ground state.", "In a crystal of molecules, the gap in r²SCAN+rVV10 was typically 35 to 45% narrower than by G₀W₀ in our tests."], "values": {"mean_charges_e": {"C": 0.3, "H": 0.07, "P": 3.63, "O": -1.34, "N": -0.85}, "charges_of_unlike_sites_e": {"C1": 0.7, "C2": -0.72, "C3": 0.38, "C4": -0.01, "C5": -0.03, "C6": 0.45, "C7": 0.09, "C8": -0.02, "C9": 0.38, "C10": 2.14, "C11": -0.04, "H1": 0.11, "H2": 0.08, "H3": 0.0, "H4": 0.07, "H5": 0.06, "H6": 0.08, "H7": 0.04, "H8": 0.04, "H9": 0.02, "H10": 0.03, "H11": 0.04, "H12": 0.05, "H13": 0.5, "H14": 0.01, "H15": 0.04, "H16": 0.08, "H17": 0.03, "H18": 0.08, "H19": 0.04, "H20": 0.04, "H21": 0.02, "O1": -1.38, "O2": -1.38, "O3": -1.52, "O4": -1.26, "O5": -1.15, "N1": -0.82, "N2": -0.89}, "mean_basin_volumes_Å3": {"C": 8.2, "H": 6.2, "P": 3.5, "O": 15.8, "N": 13.5}}, "structure": {"cell": {"a": 7.011, "b": 10.585, "c": 9.097, "beta": 97.5}, "sites": [["C", "2a", 0.017, 0, 0.0265], ["C", "2a", 0.0585, 0.119, 0.1156], ["C", "2a", 0.1256, 0.8059, 0.6329], ["C", "2a", 0.1747, 0.4911, 0.0657], ["C", "2a", 0.2359, 0.6948, 0.4147], ["C", "2a", 0.2527, 0.2535, 0.7883], ["C", "2a", 0.2854, 0.7283, 0.5786], ["C", "2a", 0.2887, 0.1164, 0.7552], ["C", "2a", 0.3151, 0.6083, 0.6711], ["C", "2a", 0.4449, 0.8263, 0.0944], ["C", "2a", 0.4702, 0.8063, 0.6042], ["H", "2a", 0.044, 0.6932, 0.9249], ["H", "2a", 0.095, 0.8902, 0.5653], ["H", "2a", 0.1077, 0.6355, 0.3957], ["H", "2a", 0.1633, 0.8322, 0.7495], ["H", "2a", 0.1482, 0.2956, 0.7035], ["H", "2a", 0.2043, 0.1528, 0.1046], ["H", "2a", 0.1879, 0.4041, 0.1302], ["H", "2a", 0.1968, 0.5723, 0.1404], ["H", "2a", 0.1566, 0.063, 0.7606], ["H", "2a", 0.2108, 0.7806, 0.3485], ["H", "2a", 0.2029, 0.2655, 0.8961], ["H", "2a", 0.2901, 0.4956, -0.0045], ["H", "2a", 0.3128, 0.9587, 0.2109], ["H", "2a", 0.3551, 0.6431, 0.3769], ["H", "2a", 0.3277, 0.1048, 0.6438], ["H", "2a", 0.3616, 0.6306, 0.7875], ["H", "2a", 0.4, 0.076, 0.8366], ["H", "2a", 0.4192, 0.546, 0.6296], ["H", "2a", 0.4504, 0.895, 0.543], ["H", "2a", 0.4114, 0.2551, 0.4351], ["H", "2a", 0.5086, 0.8271, 0.7221], ["P", "2a", 0.0576, 0.0991, 0.3126], ["O", "2a", 0.0558, 0.2354, 0.3819], ["O", "2a", 0.1373, 0.5341, 0.6615], ["O", "2a", 0.2255, 0.0244, 0.3777], ["O", "2a", 0.4494, 0.7568, 0.9884], ["O", "2a", 0.4222, 0.3309, 0.7849], ["N", "2a", 0.1353, 0.9081, 0.0197], ["N", "2a", 0.3084, 0.9161, 0.1092]], "relaxed_in": "r²SCAN+rVV10", "starting_structure": "a measured one from the Crystallography Open Database"}, "ground_state": {"method": "r²SCAN+rVV10", "program": "our DFT code", "energy_above_hull_meV_per_atom": 195, "magnetic_order": "none"}, "notes_on_the_results": {"notes": ["The remaining notes are on the crystal's structure and ground state.", "Its volume ends 9% smaller than in the measured structure from which it began. The calculation leaves out thermal and zero-point expansion."]}, "run_times": {"this_property": ["Our DFT code, r²SCAN+rVV10 single point with Bader charges (80 atoms, 60 k-points): 57 s on 16 vCPUs (Intel Xeon)."]}}